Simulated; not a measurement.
{"formula": "BaLa2S4", "space_group": "Pnma", "property": "lattice thermal conductivity", "of": {"temperature_K": 300}, "method": {"name": "the phonons' Boltzmann equation with three-phonon, four-phonon and isotope scattering, and wave-like tunnelling between branches, on forces from r²SCAN+rVV10", "program": "The DFT code, phono3py 4.13 and FourPhonon 1.3, with our own scripts for the force constants", "known_error": "In our test of r²SCAN near 300 K on 44 crystals that are bonded in three dimensions, it lay typically 13% above single crystals' measured values and 50% above polycrystals', and one in ten was off by a factor of 2."}, "notes": ["The crystal is taken as perfectly ordered, and any mixing of its elements on one kind of site, as in a solid solution, would usually lower the conductivity, and greatly if their masses differ widely.", "The conductivity is a mean over directions, for the perfect lattice as it is at 0 K, whether or not that survives to this temperature.", "The force constants were fitted to the forces in 50 randomly displaced supercells, with Born charges found by perturbation theory with r²SCAN.", "The strongest bonds set the cubic forces' share, which says little of a loosely held atom.", "The carriers' medians are weighted by the heat that each mode carries, and that of the free path needn't be the product of the other two. These medians follow whichever modes still carry the heat, so more scattering can raise them.", "Branches are counted from the lowest at each wavevector.", "The phonons' mesh has 195 wavevectors, and a listed mode's share of the heat is that of all its equivalent wavevectors together. The modes nearest Γ also stand for the longer waves that the mesh misses, so their shares, and those of the lowest frequencies, depend on the mesh.", "Tunnelling between branches is in the conductivity, and is left out of the shares of the heat and of the medians.", "An element's sites are numbered in the order in which the structure lists them.", "Wavevectors q are in the reciprocal axes of the conventional cell.", "The remaining notes are on the crystal's structure and ground state.", "The gap in r²SCAN+rVV10 is typically 20 to 30% too narrow, by our tests."], "structure": {"cell": {"a": 11.976, "b": 4.318, "c": 14.998}, "sites": [["Ba", "4c", 0.236, 0.25, 0.1559], ["La", "4c", 0.3951, 0.25, 0.3995], ["La", "4c", 0.4379, 0.25, 0.8888], ["S", "4c", -0.0037, 0.25, 0.2815], ["S", "4c", 0.1503, 0.25, 0.5085], ["S", "4c", 0.2253, 0.25, 0.8116], ["S", "4c", 0.4406, 0.25, 0.5855]], "relaxed_in": "r²SCAN+rVV10", "starting_structure": "a calculated one from the Alexandria database"}, "values": {"conductivity_W_per_m_K": 2.0, "conductivity_by_axis_W_per_m_K": {"a": 1.5, "b": 3.0, "c": 1.6}, "isotopically_pure_conductivity_W_per_m_K": 2.0, "conductivity_in_100_nm_grains_W_per_m_K": 1.5, "conductivity_by_axis_within_one_100_nm_grain_W_per_m_K": {"a": 1.2, "b": 2.1, "c": 1.2}, "frequency_below_which_heat_is_carried_in_100_nm_grains_cm-1": {"50%": 51, "90%": 115}, "percent_of_heat_by_the_lowest_three_branches_in_100_nm_grains": 40, "lattice_thermal_diffusivity_mm2_per_s": 1.4, "isochoric_heat_capacity_MJ_per_m3_K": 1.41, "heat_carriers": {"median_free_path_nm": 26, "median_speed_km_per_s": 2.2, "median_lifetime_ps": 11, "percent_of_heat_capacity_that_carries_half_the_heat": 0.97}, "frequency_below_which_heat_is_carried_cm-1": {"50%": 41, "90%": 101}, "percent_of_heat_by_frequency_cm-1": {"0 to 20": 8, "20 to 40": 40, "40 to 60": 20, "60 to 80": 10, "80 to 100": 11, "100 to 120": 4, "120 to 140": 2, "over 140": 4}, "percent_of_heat_by_branch": {"1": 19, "2": 16, "3": 16, "4": 6, "5": 6, "6": 3, "7 to 84": 34}, "modes_that_carry_the_most_heat": [{"branch": 3, "at": "q = (0, 1/13, 0)", "equivalent_wavevectors": 2, "frequency_cm-1": 28, "speed_km_per_s": 4.7, "lifetime_ps": 68, "percent_of_heat": 7.8}, {"branch": 5, "at": "q = (0, 1/13, 1/3)", "equivalent_wavevectors": 4, "frequency_cm-1": 45, "speed_km_per_s": 4.4, "lifetime_ps": 14, "percent_of_heat": 2.9}, {"branch": 1, "at": "q = (0, 1/13, 1/3)", "equivalent_wavevectors": 4, "frequency_cm-1": 21, "speed_km_per_s": 2.2, "lifetime_ps": 56, "percent_of_heat": 2.9}, {"branch": 1, "at": "q = (1/5, 1/13, 1/3)", "equivalent_wavevectors": 8, "frequency_cm-1": 25, "speed_km_per_s": 2.2, "lifetime_ps": 31, "percent_of_heat": 2.8}, {"branch": 3, "at": "q = (1/5, 1/13, 0)", "equivalent_wavevectors": 4, "frequency_cm-1": 37, "speed_km_per_s": 4.2, "lifetime_ps": 15, "percent_of_heat": 2.4}, {"branch": 2, "at": "q = (1/5, 0, 0)", "equivalent_wavevectors": 2, "frequency_cm-1": 15, "speed_km_per_s": 2.6, "lifetime_ps": 57, "percent_of_heat": 1.9}, {"branch": 1, "at": "q = (0, 1/13, 0)", "equivalent_wavevectors": 2, "frequency_cm-1": 16, "speed_km_per_s": 2.6, "lifetime_ps": 50, "percent_of_heat": 1.8}, {"branch": 2, "at": "q = (0, 0, 1/3)", "equivalent_wavevectors": 2, "frequency_cm-1": 21, "speed_km_per_s": 2.7, "lifetime_ps": 31, "percent_of_heat": 1.6}], "heat_capacity_weighted_anharmonic_linewidth_percent_of_frequency": 2.0, "cubic_forces_at_classical_thermal_displacements_percent_of_harmonic": 18, "four_phonon_percent_of_heat_carrying_phonons_scattering": 6, "tunnelling_percent_of_conductivity": 11}, "ground_state": {"method": "r²SCAN+rVV10", "program": "dft", "energy_above_hull_meV_per_atom": 0, "magnetic_order": "none"}, "notes_on_the_results": {"notes": ["The conductivity would be 6% higher without four-phonon scattering, and 1% lower in the relaxation-time approximation.", "Our own correction for the longest sound waves, which phono3py's mesh samples poorly, gives 13% of the conductivity.", "The grains' walls are taken to scatter every phonon. The conductivity in grains includes 0.21 W/(m K) of tunnelling, which was calculated again with the walls' scattering added to the modes' widths. The values by axis within one grain include tunnelling.", "Tunnelling isn't calculated again for the mean values without four-phonon scattering and with one isotope of each element, but is held at 0.21 W/(m K).", "By the fitted force constants, the lowest optical mode at Γ is 44 cm⁻¹, moving the atoms mostly along a, with 52% of its kinetic energy on La (32% on La1 and 20% on La2), 30% on Ba and 17% on S; and the lowest mode of the waves that double the cell, at q = (0, 0, 1/2), is 25 cm⁻¹, moving the atoms mostly along a, with 51% of its kinetic energy on La (27% on La1 and 25% on La2), 27% on Ba and 22% on S. Under 40 cm⁻¹ the fit can be off by tens of cm⁻¹, and can hide a weak instability. A mode can be low because its atoms are heavy, so these shares needn't show which atom is held most loosely.", "A separate calculation of its harmonic spectrum, by frozen waves, found no imaginary mode at its own wavevectors."]}, "run_times": {"this_property": ["Drawing of randomly displaced supercells: 1 s on 4 vCPUs (AMD EPYC).", "r²SCAN+rVV10 single point, 54 runs: from 20 s (112 atoms, 2 k-points) to 1.9 min (140 atoms, 2×2×2 k-mesh) on 16 vCPUs (AMD EPYC), summing to 34 min.", "r²SCAN DFPT permittivity and Born charges with their ground state (28 atoms, 20 k-points, further k-points of its own for the field's response): 55 s on 16 vCPUs (AMD EPYC).", "phono3py and FourPhonon, phonon Boltzmann transport with three-phonon scattering and randomly sampled four-phonon processes, after a fit of force constants to given forces (28 atoms, 195 three-phonon q-points): 6.4 min on 16 vCPUs (AMD EPYC).", "Together these used 11 vCPU-hours."]}}